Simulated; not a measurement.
{"formula": "IrSbS", "space_group": "P2_13", "property": "electric field gradients and quadrupole couplings", "method": {"name": "r²SCAN", "program": "dft", "known_error": "These runs use's own PAW data, which differ from the ground state's."}, "notes": ["The gradients are for atoms at rest. Vzz is the tensor's principal value of largest size. A coupling is the size of eQVzz/h, for the isotope's tabulated quadrupole moment Q (Stone, IAEA, INDC(NDS)-0833, 2021).", "Spin–orbit coupling is left out, which can move the gradients at and beside Ir and Sb. In our tests it moved some heavy elements' by next to nothing, and Bi's in Bi₂Se₃ by over half.", "The remaining notes are on the crystal's structure and ground state.", "The gap in r²SCAN is typically 20 to 30% too narrow, by our tests.", "With spin–orbit coupling a gap in r²SCAN is usually too narrow, so it needn't be nearer the real one than the gap without."], "values": {"sites": {"Ir": {"Vzz_1e21_V_per_m2": -3.56, "asymmetry": 0.0, "Vzz_axis": "along ⟨111⟩", "isotope": "191Ir", "quadrupole_coupling_size_MHz": 70.3, "highest_NQR_line_MHz": 35.2}, "Sb": {"Vzz_1e21_V_per_m2": 44.4, "asymmetry": 0.0, "isotope": "121Sb", "quadrupole_coupling_size_MHz": 583, "highest_NQR_line_MHz": 175}, "S": {"Vzz_1e21_V_per_m2": 1.97, "asymmetry": 0.0, "isotope": "33S", "quadrupole_coupling_size_MHz": 3.31, "highest_NQR_line_MHz": 1.66}}}, "structure": {"cell": {"a": 6.073}, "sites": [["Ir", "4a", 0.0118, 0.0118, 0.0118], ["Sb", "4a", 0.3779, 0.3779, 0.3779], ["S", "4a", 0.6165, 0.6165, 0.6165]], "relaxed_in": "r²SCAN", "starting_structure": "a calculated one from the Materials Project"}, "ground_state": {"method": "r²SCAN", "program": "dft", "energy_above_hull_meV_per_atom": 0, "magnetic_order": "none"}, "notes_on_the_results": {"notes": ["Among the atoms of Ir, Vzz lies along 4 different directions.", "By Löwdin's projections in the DFT code, Ir's d orbitals hold 8.08 electrons, and dxy + dx²−y² − (dxz + dyz)/2 − dz² is −0.10, with z along the axis of Vzz. These counts move charge from anions to cations, so they compare only between sites with like neighbours, and to about 0.03 electron. A positive imbalance makes Vzz more positive, but uneven p orbitals, which aren't counted, often outweigh it.", "The gradient at Ir is less sure than the known error says."]}, "run_times": {"this_property": ["r²SCAN single point with electric field gradients (12 atoms, 250 k-points): 34 s on 4 vCPUs (Intel Xeon).", "r²SCAN single point (12 atoms, 250 k-points): 11 s on 4 vCPUs (AMD EPYC).", "Together these used 3.0 vCPU-minutes."]}}